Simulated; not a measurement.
{"material": "amorphous B₀.₈Ge₀.₂O₁.₃₇N₀.₁₅ on InGaAs₂", "family": "amorphous insulators on silicon, germanium and other cubic channels", "design": {"channel": "InGaAs2", "host": "B", "guest": "Ge", "share": 0.2, "nitrogen": 0.1}, "what": "one periodic stack of amorphous B₀.₈Ge₀.₂O₁.₃₇N₀.₁₅ and InGaAs₂(001), with two interfaces", "formula": "Ga24In24As40B56Ge14N12O106", "method": "A stack is periodic, with two abrupt interfaces on InGaAs₂(001), and has no native oxide, interlayer, hydrogen or fixed charge. Both of the channel's faces end in Ga and In. The insulator has just enough extra anions to take the electrons of the faces' cut bonds. The channel is an unstrained, ordered cell of eight atoms, and not a random alloy. The insulator was melted and quenched between the faces by the learned potential PET-MAD, with every mass set to 25 u, under restraints that keep the channel whole, its back bonds free of anions, the anions apart and the film unpolarised. Then r²SCAN relaxed it for up to about eight steps at one k-point, with the channel's inner planes held, and lined up the two sides by the potentials at their atoms. The insulator's edges are medians over 6 cells of the glass alone, which PET-MAD quenched and r²SCAN relaxed. They are from PBE0 with 1/ε∞ of exact exchange, in one snapshot of PET-MAD's zero-point and 300 K vibrations. The channel's edges are HSE06's at r²SCAN's lattice, with the valence edge raised as spin–orbit coupling raises r²SCAN's. The code is our DFT code, but for the channel's lattice and spin–orbit shift and the glass's ε∞, which are VASP's.", "check_against_measurements": {"summary": "This method failed its check, against internal photoemission from one group on 12 channels and photoemission from seven groups on silicon. Between channels, a change in the insulator's conduction edge over the channel's valence edge was 0.68 eV off (root mean square), where 0.5 was allowed and predicting no change gives 0.70. A change of insulator was 0.69 eV off for electrons, against 0.64, and 0.87 for holes, against 0.92. Without silica, both were about twice as far off as predicting no change. Against internal photoemission, the conduction edges of insulators other than silica lay 0.5 eV too low on silicon, on average, and 0.5 eV too high on germanium. Barriers for holes were 0.7 eV too high on average, and Al₂O₃'s and HfO₂'s on silicon 0.9 to 2.3 eV too high. Nine of the alloy channels weren't compared, SiGe among them. The channel's gap, which the barrier for electrons subtracts, is unchecked, as are the density, the permittivity and the bonds.", "properties": {}}, "caveats": ["The potential feels no long-range field, and it sets where the ions near the interface end up, and so the interface's dipole. Melting eight pairs again in r²SCAN moved their mean barriers by up to 0.7 eV, and the standard errors leave that out.", "A stack has a gap if r²SCAN gives it over 0.3 eV at its one k-point. The others are averaged in, and the mean is unsound if they are the majority.", "By our own rule, a cell is partly crystallised if its cations' strongest Bragg peak is over half a perfect crystal's. Glassy ones have 0.15 to 0.4 of it, and some lie between.", "The hybrid's gaps of these glasses can miss those of real films by about 2 eV either way. Silica's is 9.9 eV against a measured 8.9 (Afanas'ev and Stesmans, 2000)."], "this_stack": {"electron_barrier_ev": null, "hole_barrier_ev": null, "r2scan_gap_at_one_k_point_ev": 0.079}, "mean_of_all_stacks": {"electron_barrier_ev": null, "hole_barrier_ev": null, "percent_with_a_gap": 10.0}, "partly_crystallised": false, "strongest_bragg_peak_of_the_cations": 0.122, "mean_atom_of_the_channel_faces": {"bonds_to_insulator_anions": 2.25, "bonds_to_insulator_cations": 0.125, "bonds_along_the_face": 0.0, "share_with_under_four_bonds": 0.0}, "largest_force_left_ev_angstrom": 0.102, "quench_ps": 15.0, "structure_from_learned_potential": {"lattice_angstrom": [[11.782, 0.0, 0.0], [0.0, 11.782, 0.0], [0.0, 0.0, 32.888]], "sites_fractional": [["Ga", 0.0036, 0.0103, 0.4328], ["In", 0.2508, 0.252, 0.4397], ["Ga", 0.0074, 0.5271, 0.4501], ["In", 0.2506, 0.7184, 0.4605], ["Ga", 0.5152, 0.0016, 0.4558], ["In", 0.7447, 0.2279, 0.4518], ["Ga", 0.4922, 0.4984, 0.4387], ["In", 0.7233, 0.7339, 0.4513], ["As", 0.1113, 0.3857, 0.4026], ["As", 0.3974, 0.1213, 0.4051], ["As", 0.124, 0.8631, 0.4048], ["As", 0.375, 0.6277, 0.4008], ["As", 0.6206, 0.3646, 0.4045], ["As", 0.8796, 0.1384, 0.3962], ["As", 0.6039, 0.8699, 0.4047], ["As", 0.8796, 0.6352, 0.4047], ["Ga", 0.0037, 0.2578, 0.3564], ["In", 0.2501, 0.9956, 0.3606], ["Ga", 0.0011, 0.7563, 0.3594], ["In", 0.2488, 0.4993, 0.3567], ["Ga", 0.5014, 0.249, 0.3581], ["In", 0.745, 0.9948, 0.3594], ["Ga", 0.4952, 0.7482, 0.3579], ["In", 0.7532, 0.5, 0.3602], ["As", 0.1151, 0.125, 0.3135], ["As", 0.385, 0.375, 0.3135], ["As", 0.1151, 0.625, 0.3135], ["As", 0.385, 0.875, 0.3135], ["As", 0.6151, 0.125, 0.3135], ["As", 0.885, 0.375, 0.3135], ["As", 0.6151, 0.625, 0.3135], ["As", 0.885, 0.875, 0.3135], ["Ga", 0.0, 0.0, 0.2687], ["In", 0.25, 0.25, 0.2687], ["Ga", 0.0, 0.5, 0.2687], ["In", 0.25, 0.75, 0.2687], ["Ga", 0.5, 0.0, 0.2687], ["In", 0.75, 0.25, 0.2687], ["Ga", 0.5, 0.5, 0.2687], ["In", 0.75, 0.75, 0.2687], ["As", 0.1151, 0.375, 0.2239], ["As", 0.385, 0.125, 0.2239], ["As", 0.1151, 0.875, 0.2239], ["As", 0.385, 0.625, 0.2239], ["As", 0.6151, 0.375, 0.2239], ["As", 0.885, 0.125, 0.2239], ["As", 0.6151, 0.875, 0.2239], ["As", 0.885, 0.625, 0.2239], ["Ga", 0.0, 0.25, 0.1791], ["In", 0.25, 0.0, 0.1791], ["Ga", 0.0, 0.75, 0.1791], ["In", 0.25, 0.5, 0.1791], ["Ga", 0.5, 0.25, 0.1791], ["In", 0.75, 0.0, 0.1791], ["Ga", 0.5, 0.75, 0.1791], ["In", 0.75, 0.5, 0.1791], ["As", 0.1151, 0.125, 0.1343], ["As", 0.385, 0.375, 0.1343], ["As", 0.1151, 0.625, 0.1343], ["As", 0.385, 0.875, 0.1343], ["As", 0.6151, 0.125, 0.1343], ["As", 0.885, 0.375, 0.1343], ["As", 0.6151, 0.625, 0.1343], ["As", 0.885, 0.875, 0.1343], ["Ga", 0.0011, 0.999, 0.0914], ["In", 0.2552, 0.2449, 0.0925], ["Ga", 0.9866, 0.5134, 0.0905], ["In", 0.245, 0.7552, 0.0872], ["Ga", 0.5106, 0.9928, 0.088], ["In", 0.7499, 0.2497, 0.0894], ["Ga", 0.4995, 0.502, 0.0908], ["In", 0.7523, 0.7471, 0.0864], ["As", 0.1248, 0.389, 0.0554], ["As", 0.3968, 0.1291, 0.0482], ["As", 0.1332, 0.9078, 0.0462], ["As", 0.3882, 0.6295, 0.0449], ["As", 0.6284, 0.3943, 0.0484], ["As", 0.8835, 0.1139, 0.0473], ["As", 0.6265, 0.8769, 0.0367], ["As", 0.9026, 0.644, 0.0413], ["Ga", 0.0063, 0.2582, 0.0189], ["In", 0.2555, 0.0468, 0.9959], ["Ga", 0.0742, 0.8455, 0.9777], ["In", 0.2739, 0.4776, 0.0051], ["Ga", 0.5057, 0.2689, 0.0107], ["In", 0.8071, 0.9638, 0.9923], ["Ga", 0.5008, 0.747, 0.9955], ["In", 0.7469, 0.5389, 0.0001], ["O", 0.0694, 0.6779, 0.8781], ["B", 0.1826, 0.4679, 0.8224], ["N", 0.7653, 0.4247, 0.9513], ["O", 0.0752, 0.4289, 0.8175], ["O", 0.1594, 0.7683, 0.5227], ["O", 0.2927, 0.1851, 0.9538], ["O", 0.7887, 0.6492, 0.7434], ["B", 0.1412, 0.3946, 0.9186], ["O", 0.5258, 0.0541, 0.7692], ["Ge", 0.199, 0.8621, 0.713], ["B", 0.5903, 0.5704, 0.5086], ["O", 0.7296, 0.5459, 0.6634], ["B", 0.7745, 0.0572, 0.859], ["B", 0.4618, 0.0133, 0.8022], ["O", 0.7485, 0.3702, 0.8806], ["B", 0.4589, 0.1103, 0.7418], ["B", 0.6341, 0.4892, 0.6746], ["O", 0.2845, 0.1668, 0.8478], ["B", 0.1434, 0.3922, 0.599], ["B", 0.2399, 0.5552, 0.6986], ["O", 0.5305, 0.9308, 0.5976], ["O", 0.6466, 0.3846, 0.6931], ["B", 0.3035, 0.4702, 0.7623], ["B", 0.1024, 0.0939, 0.7215], ["O", 0.7578, 0.4094, 0.7702], ["B", 0.315, 0.7411, 0.8352], ["O", 0.4995, 0.3417, 0.5332], ["O", 0.2246, 0.5237, 0.7385], ["N", 0.0114, 0.8028, 0.8204], ["O", 0.5633, 0.3532, 0.78], ["O", 0.9361, 0.9133, 0.6121], ["B", 0.8819, 0.1676, 0.5214], ["O", 0.3596, 0.6404, 0.5035], ["O", 0.3496, 0.1296, 0.7551], ["O", 0.5649, 0.1487, 0.899], ["O", 0.8003, 0.1677, 0.8807], ["B", 0.2016, 0.2996, 0.6645], ["O", 0.5323, 0.6217, 0.5388], ["O", 0.3843, 0.8297, 0.9706], ["O", 0.1143, 0.4957, 0.6133], ["B", 0.0969, 0.7541, 0.8469], ["N", 0.1953, 0.0145, 0.7164], ["O", 0.2034, 0.5454, 0.8525], ["N", 0.3461, 0.8111, 0.7136], ["B", 0.7277, 0.451, 0.9116], ["B", 0.1247, 0.5768, 0.8815], ["O", 0.9068, 0.3609, 0.9972], ["B", 0.8444, 0.8645, 0.6306], ["Ge", 0.762, 0.6484, 0.6269], ["O", 0.3391, 0.8707, 0.4666], ["B", 0.1066, 0.6604, 0.519], ["B", 0.9762, 0.8787, 0.5752], ["O", 0.3854, 0.7297, 0.5693], ["Ge", 0.6135, 0.8553, 0.6318], ["B", 0.5647, 0.0886, 0.8642], ["O", 0.57, 0.7101, 0.8454], ["O", 0.7955, 0.7723, 0.8714], ["Ge", 0.7786, 0.9714, 0.4946], ["B", 0.6011, 0.3904, 0.542], ["B", 0.3941, 0.6973, 0.6084], ["O", 0.1241, 0.3111, 0.8911], ["B", 0.5745, 0.6066, 0.9323], ["B", 0.0399, 0.7933, 0.7762], ["B", 0.5993, 0.849, 0.7195], ["O", 0.1235, 0.0671, 0.8972], ["B", 0.3514, 0.079, 0.861], ["O", 0.1779, 0.2491, 0.5022], ["O", 0.5275, 0.7099, 0.9155], ["O", 0.5918, 0.6039, 0.4684], ["B", 0.2018, 0.2437, 0.9637], ["B", 0.5028, 0.0418, 0.6032], ["O", 0.7799, 0.0477, 0.9377], ["O", 0.6674, 0.0561, 0.4705], ["N", 0.6709, 0.5594, 0.905], ["B", 0.5433, 0.2233, 0.9297], ["O", 0.7455, 0.9248, 0.6336], ["O", 0.2509, 0.9479, 0.5277], ["B", 0.8161, 0.2883, 0.8661], ["O", 0.5744, 0.5541, 0.7674], ["N", 0.7983, 0.8345, 0.782], ["N", 0.8215, 0.2657, 0.5081], ["O", 0.1966, 0.7404, 0.9709], ["B", 0.1626, 0.8776, 0.5374], ["B", 0.8268, 0.7612, 0.5292], ["O", 0.3804, 0.7437, 0.8692], ["O", 0.3083, 0.3679, 0.5349], ["O", 0.3884, 0.925, 0.7963], ["O", 0.7212, 0.2164, 0.6376], ["O", 0.317, 0.0035, 0.8901], ["O", 0.7097, 0.2202, 0.787], ["B", 0.2726, 0.8242, 0.9607], ["O", 0.7709, 0.5867, 0.8238], ["O", 0.892, 0.9421, 0.4621], ["O", 0.6995, 0.9065, 0.7223], ["O", 0.1245, 0.8215, 0.6697], ["O", 0.6649, 0.038, 0.8508], ["O", 0.1028, 0.6944, 0.6163], ["O", 0.0784, 0.9187, 0.5621], ["O", 0.4176, 0.0678, 0.631], ["O", 0.0753, 0.6008, 0.5532], ["B", 0.4924, 0.7207, 0.8762], ["B", 0.7548, 0.9286, 0.7587], ["O", 0.6472, 0.4709, 0.5172], ["B", 0.1319, 0.7121, 0.6561], ["Ge", 0.1412, 0.1824, 0.8622], ["Ge", 0.7016, 0.6563, 0.8639], ["O", 0.5549, 0.8039, 0.7546], ["B", 0.8428, 0.3397, 0.9637], ["O", 0.288, 0.2356, 0.6809], ["B", 0.8108, 0.148, 0.9249], ["Ge", 0.0228, 0.2903, 0.8104], ["O", 0.4792, 0.5252, 0.9383], ["N", 0.7426, 0.8254, 0.5077], ["O", 0.9616, 0.7467, 0.75], ["B", 0.4693, 0.4142, 0.9457], ["B", 0.3387, 0.9414, 0.4988], ["Ge", 0.6068, 0.2486, 0.6062], ["N", 0.2053, 0.9302, 0.9472], ["O", 0.8885, 0.3374, 0.6826], ["B", 0.4224, 0.5411, 0.6557], ["O", 0.7721, 0.0372, 0.7716], ["O", 0.5277, 0.5327, 0.6722], ["Ge", 0.4175, 0.1889, 0.6619], ["O", 0.2734, 0.4334, 0.8001], ["O", 0.9258, 0.8541, 0.9707], ["O", 0.657, 0.3585, 0.5762], ["O", 0.8602, 0.236, 0.9444], ["O", 0.1179, 0.1912, 0.9862], ["O", 0.2065, 0.7796, 0.8395], ["O", 0.9652, 0.2938, 0.7616], ["O", 0.0112, 0.1285, 0.7006], ["O", 0.8217, 0.6425, 0.5237], ["N", 0.1049, 0.6181, 0.479], ["O", 0.3546, 0.7042, 0.7976], ["O", 0.8635, 0.9904, 0.8508], ["O", 0.1494, 0.1612, 0.7537], ["B", 0.4216, 0.6654, 0.5355], ["B", 0.2024, 0.3262, 0.533], ["B", 0.2146, 0.0008, 0.9105], ["O", 0.8748, 0.4481, 0.539], ["O", 0.1092, 0.5057, 0.9143], ["O", 0.8967, 0.3035, 0.8389], ["O", 0.4902, 0.2955, 0.636], ["B", 0.4206, 0.8057, 0.6776], ["O", 0.7515, 0.1699, 0.7181], ["B", 0.8722, 0.3797, 0.5051], ["O", 0.1894, 0.3651, 0.9558], ["Ge", 0.8649, 0.8463, 0.8321], ["B", 0.0848, 0.1724, 0.4966], ["O", 0.5091, 0.3321, 0.9199], ["O", 0.0999, 0.1145, 0.4615], ["B", 0.8462, 0.5543, 0.5505], ["O", 0.4011, 0.396, 0.4711], ["O", 0.4966, 0.1456, 0.7051], ["O", 0.567, 0.1912, 0.9683], ["O", 0.1226, 0.3564, 0.5601], ["O", 0.001, 0.1695, 0.5239], ["Ge", 0.9984, 0.278, 0.7104], ["Ge", 0.4092, 0.8053, 0.7642], ["B", 0.2464, 0.099, 0.7434], ["O", 0.565, 0.1228, 0.5831], ["O", 0.8387, 0.5716, 0.5917], ["Ge", 0.7514, 0.2818, 0.6835], ["O", 0.6104, 0.6434, 0.9746], ["O", 0.1646, 0.6302, 0.683], ["O", 0.1206, 0.3408, 0.6906], ["Ge", 0.7212, 0.5534, 0.7758], ["B", 0.8478, 0.7408, 0.7579], ["O", 0.1433, 0.8223, 0.7613], ["O", 0.8296, 0.0661, 0.5317], ["O", 0.9126, 0.8024, 0.5528], ["O", 0.4114, 0.4529, 0.75], ["B", 0.097, 0.5973, 0.5936], ["B", 0.5164, 0.4532, 0.7663], ["B", 0.677, 0.3298, 0.7788], ["N", 0.4635, 0.0649, 0.842], ["O", 0.377, 0.7733, 0.6406], ["B", 0.7421, 0.1431, 0.7581], ["O", 0.6395, 0.7201, 0.6106], ["O", 0.4292, 0.0158, 0.5018], ["O", 0.913, 0.4136, 0.4686], ["O", 0.1984, 0.3164, 0.6238], ["O", 0.8522, 0.7546, 0.6457], ["B", 0.4045, 0.3703, 0.5113], ["O", 0.3295, 0.5107, 0.6777], ["O", 0.4149, 0.3793, 0.9821], ["N", 0.5402, 0.8362, 0.6809], ["O", 0.4094, 0.5848, 0.6175]]}, "structure_after_r2scan": {"lattice_angstrom": [[11.782, 0.0, 0.0], [0.0, 11.782, 0.0], [0.0, 0.0, 32.888]], "sites_fractional": [["Ga", 0.0034, 0.0074, 0.4329], ["In", 0.2615, 0.2625, 0.4412], ["Ga", 0.0061, 0.5226, 0.4505], ["In", 0.259, 0.6973, 0.4642], ["Ga", 0.5164, 0.0007, 0.455], ["In", 0.7441, 0.221, 0.4517], ["Ga", 0.4957, 0.4947, 0.4376], ["In", 0.726, 0.7346, 0.4494], ["As", 0.111, 0.3826, 0.4034], ["As", 0.3981, 0.1232, 0.4057], ["As", 0.1234, 0.8618, 0.4043], ["As", 0.3771, 0.6253, 0.4004], ["As", 0.6225, 0.3599, 0.4043], ["As", 0.8797, 0.1365, 0.3955], ["As", 0.6033, 0.869, 0.4039], ["As", 0.8822, 0.6344, 0.4045], ["Ga", 0.004, 0.2566, 0.3567], ["In", 0.252, 0.996, 0.3617], ["Ga", 0.002, 0.7536, 0.359], ["In", 0.2473, 0.4972, 0.3572], ["Ga", 0.5012, 0.2485, 0.358], ["In", 0.7452, 0.9933, 0.3595], ["Ga", 0.4956, 0.748, 0.3575], ["In", 0.7537, 0.4997, 0.3608], ["As", 0.1151, 0.125, 0.3135], ["As", 0.385, 0.375, 0.3135], ["As", 0.1151, 0.625, 0.3135], ["As", 0.385, 0.875, 0.3135], ["As", 0.6151, 0.125, 0.3135], ["As", 0.885, 0.375, 0.3135], ["As", 0.6151, 0.625, 0.3135], ["As", 0.885, 0.875, 0.3135], ["Ga", 0.0, 0.0, 0.2687], ["In", 0.25, 0.25, 0.2687], ["Ga", 0.0, 0.5, 0.2687], ["In", 0.25, 0.75, 0.2687], ["Ga", 0.5, 0.0, 0.2687], ["In", 0.75, 0.25, 0.2687], ["Ga", 0.5, 0.5, 0.2687], ["In", 0.75, 0.75, 0.2687], ["As", 0.1151, 0.375, 0.2239], ["As", 0.385, 0.125, 0.2239], ["As", 0.1151, 0.875, 0.2239], ["As", 0.385, 0.625, 0.2239], ["As", 0.6151, 0.375, 0.2239], ["As", 0.885, 0.125, 0.2239], ["As", 0.6151, 0.875, 0.2239], ["As", 0.885, 0.625, 0.2239], ["Ga", 0.0, 0.25, 0.1791], ["In", 0.25, 0.0, 0.1791], ["Ga", 0.0, 0.75, 0.1791], ["In", 0.25, 0.5, 0.1791], ["Ga", 0.5, 0.25, 0.1791], ["In", 0.75, 0.0, 0.1791], ["Ga", 0.5, 0.75, 0.1791], ["In", 0.75, 0.5, 0.1791], ["As", 0.1151, 0.125, 0.1343], ["As", 0.385, 0.375, 0.1343], ["As", 0.1151, 0.625, 0.1343], ["As", 0.385, 0.875, 0.1343], ["As", 0.6151, 0.125, 0.1343], ["As", 0.885, 0.375, 0.1343], ["As", 0.6151, 0.625, 0.1343], ["As", 0.885, 0.875, 0.1343], ["Ga", 0.0029, 0.9969, 0.0908], ["In", 0.2564, 0.2439, 0.0918], ["Ga", 0.9912, 0.5099, 0.0898], ["In", 0.25, 0.75, 0.0875], ["Ga", 0.5127, 0.9899, 0.0879], ["In", 0.7533, 0.2459, 0.0888], ["Ga", 0.5038, 0.4976, 0.0904], ["In", 0.7551, 0.7447, 0.0857], ["As", 0.1257, 0.3859, 0.053], ["As", 0.3947, 0.1217, 0.0477], ["As", 0.1301, 0.8947, 0.0457], ["As", 0.3919, 0.6236, 0.0448], ["As", 0.6292, 0.3872, 0.0469], ["As", 0.8839, 0.1086, 0.0457], ["As", 0.6269, 0.8732, 0.0361], ["As", 0.9045, 0.6395, 0.0402], ["Ga", 0.0092, 0.2505, 0.0171], ["In", 0.2555, 0.0322, 0.995], ["Ga", 0.0744, 0.8306, 0.9756], ["In", 0.2733, 0.478, 0.0028], ["Ga", 0.5037, 0.2601, 0.0098], ["In", 0.8082, 0.9542, 0.991], ["Ga", 0.503, 0.7385, 0.995], ["In", 0.7491, 0.5308, 0.9989], ["O", 0.0665, 0.6594, 0.8768], ["B", 0.1817, 0.4427, 0.8184], ["N", 0.7642, 0.4146, 0.9507], ["O", 0.0801, 0.3962, 0.8084], ["O", 0.1694, 0.7485, 0.5276], ["O", 0.2925, 0.167, 0.9514], ["O", 0.7877, 0.6375, 0.7424], ["B", 0.1379, 0.3755, 0.9165], ["O", 0.5243, 0.0394, 0.7686], ["Ge", 0.2021, 0.8391, 0.7139], ["B", 0.5974, 0.5664, 0.5056], ["O", 0.7312, 0.5221, 0.6631], ["B", 0.7723, 0.0459, 0.859], ["B", 0.4613, 0.9982, 0.802], ["O", 0.7461, 0.3587, 0.8801], ["B", 0.4568, 0.0975, 0.7421], ["B", 0.6327, 0.469, 0.6739], ["O", 0.2799, 0.149, 0.8461], ["B", 0.1285, 0.3717, 0.6002], ["B", 0.2433, 0.5303, 0.6968], ["O", 0.5362, 0.9163, 0.5987], ["O", 0.6411, 0.3637, 0.692], ["B", 0.3082, 0.4471, 0.7606], ["B", 0.102, 0.067, 0.7224], ["O", 0.7619, 0.3984, 0.7686], ["B", 0.3146, 0.7248, 0.8355], ["O", 0.4588, 0.3833, 0.5397], ["O", 0.2281, 0.4977, 0.7363], ["N", 0.0114, 0.7897, 0.8204], ["O", 0.5688, 0.3393, 0.7801], ["O", 0.9396, 0.8916, 0.6143], ["B", 0.8842, 0.1588, 0.5209], ["O", 0.3741, 0.6177, 0.5055], ["O", 0.3471, 0.1146, 0.7552], ["O", 0.5596, 0.145, 0.897], ["O", 0.7994, 0.1568, 0.8799], ["B", 0.1893, 0.2754, 0.6653], ["O", 0.5535, 0.6296, 0.5364], ["O", 0.3841, 0.8201, 0.9707], ["O", 0.1015, 0.4764, 0.614], ["B", 0.0957, 0.7374, 0.8466], ["N", 0.1978, 0.9913, 0.7174], ["O", 0.1895, 0.523, 0.848], ["N", 0.349, 0.7891, 0.7145], ["B", 0.7251, 0.4397, 0.9111], ["B", 0.1187, 0.5564, 0.879], ["O", 0.9169, 0.3552, 0.9927], ["B", 0.8467, 0.8461, 0.6332], ["Ge", 0.7626, 0.6321, 0.6294], ["O", 0.3342, 0.8544, 0.4665], ["B", 0.1073, 0.6471, 0.5213], ["B", 0.9776, 0.8618, 0.5768], ["O", 0.3983, 0.7178, 0.5695], ["Ge", 0.6158, 0.8398, 0.6337], ["B", 0.5615, 0.0791, 0.8637], ["O", 0.5687, 0.7003, 0.845], ["O", 0.7941, 0.7598, 0.8713], ["Ge", 0.7787, 0.965, 0.4948], ["B", 0.5737, 0.3922, 0.5414], ["B", 0.399, 0.6815, 0.6085], ["O", 0.1157, 0.2949, 0.8881], ["B", 0.5748, 0.5981, 0.9325], ["B", 0.0403, 0.777, 0.7767], ["B", 0.6007, 0.8318, 0.7205], ["O", 0.119, 0.0476, 0.8963], ["B", 0.3484, 0.0628, 0.8601], ["O", 0.1771, 0.2443, 0.5017], ["O", 0.5288, 0.7016, 0.9152], ["O", 0.601, 0.599, 0.4653], ["B", 0.2033, 0.2278, 0.9622], ["B", 0.4993, 0.0248, 0.604], ["O", 0.7765, 0.0355, 0.936], ["O", 0.6673, 0.0518, 0.4707], ["N", 0.6671, 0.5472, 0.904], ["B", 0.5422, 0.2168, 0.9289], ["O", 0.7485, 0.9078, 0.6347], ["O", 0.2514, 0.9328, 0.5281], ["B", 0.8135, 0.2768, 0.8657], ["O", 0.5754, 0.5385, 0.764], ["N", 0.7986, 0.8203, 0.7823], ["N", 0.8268, 0.2569, 0.5064], ["O", 0.1979, 0.7239, 0.9701], ["B", 0.1665, 0.8605, 0.5399], ["B", 0.8245, 0.7524, 0.5293], ["O", 0.3792, 0.7304, 0.8695], ["O", 0.2691, 0.4055, 0.5268], ["O", 0.3888, 0.9091, 0.7957], ["O", 0.7077, 0.2024, 0.6342], ["O", 0.3141, 0.9873, 0.8891], ["O", 0.7155, 0.2075, 0.7845], ["B", 0.2733, 0.809, 0.9604], ["O", 0.7679, 0.5756, 0.8228], ["O", 0.8871, 0.9395, 0.4597], ["O", 0.7008, 0.8895, 0.7225], ["O", 0.1277, 0.8005, 0.6702], ["O", 0.6626, 0.0281, 0.8506], ["O", 0.0999, 0.6755, 0.6166], ["O", 0.0806, 0.901, 0.5636], ["O", 0.4184, 0.0471, 0.6336], ["O", 0.0688, 0.5833, 0.5535], ["B", 0.4921, 0.7108, 0.8761], ["B", 0.7546, 0.9129, 0.7591], ["O", 0.6308, 0.4562, 0.5132], ["B", 0.1333, 0.6916, 0.6561], ["Ge", 0.1373, 0.163, 0.8618], ["Ge", 0.6996, 0.6445, 0.8635], ["O", 0.5578, 0.7865, 0.7558], ["B", 0.8439, 0.3304, 0.9623], ["O", 0.2774, 0.2113, 0.6801], ["B", 0.8074, 0.1368, 0.9244], ["Ge", 0.0161, 0.2624, 0.81], ["O", 0.478, 0.5193, 0.9398], ["N", 0.744, 0.8184, 0.5067], ["O", 0.961, 0.7329, 0.7503], ["B", 0.4688, 0.4074, 0.9462], ["B", 0.3363, 0.9272, 0.4983], ["Ge", 0.5903, 0.2343, 0.6041], ["N", 0.2032, 0.9131, 0.946], ["O", 0.8819, 0.303, 0.6813], ["B", 0.4221, 0.5193, 0.6534], ["O", 0.772, 0.0219, 0.7714], ["O", 0.5287, 0.5166, 0.6693], ["Ge", 0.4106, 0.1721, 0.6625], ["O", 0.2801, 0.4148, 0.7989], ["O", 0.9264, 0.8447, 0.9684], ["O", 0.6341, 0.3392, 0.5708], ["O", 0.8551, 0.2238, 0.9444], ["O", 0.1213, 0.1767, 0.9861], ["O", 0.2055, 0.761, 0.8392], ["O", 0.9519, 0.2501, 0.762], ["O", 0.0109, 0.0974, 0.7006], ["O", 0.8179, 0.6335, 0.5242], ["N", 0.1054, 0.6114, 0.4802], ["O", 0.3554, 0.6864, 0.7982], ["O", 0.8613, 0.9788, 0.8506], ["O", 0.1453, 0.1349, 0.755], ["B", 0.4379, 0.656, 0.5362], ["B", 0.1844, 0.3302, 0.5309], ["B", 0.212, 0.9837, 0.9097], ["O", 0.8643, 0.4382, 0.5396], ["O", 0.1077, 0.4875, 0.9124], ["O", 0.8933, 0.2953, 0.8383], ["O", 0.4756, 0.2808, 0.6347], ["B", 0.4234, 0.7861, 0.6786], ["O", 0.7375, 0.1437, 0.7157], ["B", 0.8684, 0.3736, 0.5048], ["O", 0.1883, 0.346, 0.9527], ["Ge", 0.8647, 0.8341, 0.8325], ["B", 0.0869, 0.1636, 0.4957], ["O", 0.5113, 0.3277, 0.92], ["O", 0.1019, 0.1076, 0.4605], ["B", 0.8431, 0.5462, 0.5512], ["O", 0.394, 0.3968, 0.4694], ["O", 0.4929, 0.1369, 0.7055], ["O", 0.5652, 0.1823, 0.9671], ["O", 0.1087, 0.3363, 0.5611], ["O", 0.0028, 0.1571, 0.5229], ["Ge", 0.9891, 0.2453, 0.711], ["Ge", 0.4123, 0.787, 0.7653], ["B", 0.2452, 0.0767, 0.7449], ["O", 0.5475, 0.1091, 0.5806], ["O", 0.8415, 0.5647, 0.5923], ["Ge", 0.7414, 0.257, 0.6817], ["O", 0.6145, 0.6364, 0.9738], ["O", 0.1712, 0.6088, 0.6815], ["O", 0.1097, 0.3139, 0.6924], ["Ge", 0.721, 0.5413, 0.7747], ["B", 0.8472, 0.7274, 0.758], ["O", 0.1456, 0.799, 0.7618], ["O", 0.8299, 0.0589, 0.5318], ["O", 0.911, 0.7942, 0.5524], ["O", 0.4159, 0.4317, 0.7478], ["B", 0.0892, 0.5784, 0.5943], ["B", 0.5198, 0.4362, 0.7648], ["B", 0.6828, 0.3174, 0.7777], ["N", 0.4613, 0.0511, 0.8414], ["O", 0.3818, 0.7547, 0.6412], ["B", 0.7396, 0.1255, 0.7566], ["O", 0.641, 0.704, 0.6126], ["O", 0.4252, 0.0034, 0.4998], ["O", 0.9053, 0.4151, 0.4686], ["O", 0.1819, 0.295, 0.6247], ["O", 0.8523, 0.7371, 0.6494], ["B", 0.3769, 0.403, 0.5108], ["O", 0.3303, 0.4828, 0.6749], ["O", 0.411, 0.371, 0.9815], ["N", 0.5417, 0.8196, 0.6822], ["O", 0.4071, 0.5675, 0.6159]]}, "definitions": "The barrier for holes is the channel's valence edge less the insulator's, and that for electrons is the insulator's conduction edge less the channel's. By our own rule, the glass's valence edge passes over one filled level for every 20 anions, which in oxides usually puts it 0.2 to 0.7 eV under the highest, and with nitrogen can put it further. Its conduction edge passes over up to as many empty levels that are spread over fewer than ten atoms.", "notes_on_the_results": {"why_null": "Most of this design's stacks have no gap, so charge can cross their interfaces and pin the line-up. The mean barriers are left null, as are those of each stack with no gap."}, "run_times": ["r²SCAN and HSE06 on the channel's crystal in our DFT code (8 atoms): 279 s on 16 vCPUs (AMD EPYC).", "melt, quench and vibrations of the glass with PET-MAD, 6 runs (126 atoms): 2,555 to 2,864 s each on 4 vCPUs (AMD EPYC).", "r²SCAN relaxation of the glass in our DFT code, 6 runs (126 atoms): 350 to 715 s each on 16 vCPUs (AMD EPYC, Intel Xeon).", "levels of the glass in our DFT code, once with HSE06 and twice with dielectric-dependent PBE0, 6 runs (126 atoms): 288 to 702 s each on 16 vCPUs (AMD EPYC, Intel Xeon).", "melt and quench of the insulator on the channel with PET-MAD, 10 runs (276 atoms): 742 to 2,547 s each on 16 vCPUs (AMD EPYC, Intel Xeon).", "r²SCAN relaxation of the stack in our DFT code, 10 runs (276 atoms): 318 to 1,086 s each on 16 vCPUs (AMD EPYC, Intel Xeon)."]}